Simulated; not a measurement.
{"formula": "KLiTl2Cl8", "space_group": "I-4", "property": "relaxed structure and formation energy", "method": {"name": "r²SCAN+rVV10", "program": "our DFT code"}, "notes": ["A learned potential took the relaxation's first steps, and DFT finished it. No distortion of lower symmetry was looked for, except any that an order of spins or orbitals brings, so the crystal may be unstable against one.", "The values with spin–orbit coupling rest on a further run, with no atom moved. All the others leave it out. In our tests on six compounds, our DFT code and VASP differed by 0.01 eV per atom on average in the coupling's effect on the formation energy.", "The hull is built from a list of measured and predicted phases of these elements, in the same method. Most of those were relaxed by a learned potential and then loosely by DFT, which in a few left the potential's cell as it was.", "Without spin–orbit coupling, which lowers free atoms of Tl, Pb, Bi and Po, the cohesive energy is too high.", "A label such as Tl1 counts that element's sites, in the structure's order.", "The formation energy is relative to bcc K, bcc Li, hcp Tl and Cl₂ molecules.", "Our list of phases has no other structure of this formula, so none was compared.", "The gap of a halide in r²SCAN+rVV10 is typically 25 to 35% too narrow, by our tests."], "structure": {"cell": {"a": 6.567, "c": 14.932}, "sites": [["K", "2a", 0, 0, 0], ["Li", "2c", 0, 0.5, 0.25], ["Tl", "2b", 0, 0, 0.5], ["Tl", "2d", 0, 0.5, 0.75], ["Cl", "8g", 0.1818, 0.2491, 0.4073], ["Cl", "8g", 0.1958, 0.7707, 0.8278]], "relaxed_in": "r²SCAN+rVV10", "before_relaxation": {"source": "a calculated one from the Alexandria database", "space_group": "I-4", "cell": {"a": 6.611, "c": 16.303}, "sites": [["K", "2a", 0, 0, 0], ["Li", "2c", 0, 0.5, 0.25], ["Tl", "2b", 0, 0, 0.5], ["Tl", "2d", 0, 0.5, 0.75], ["Cl", "8g", 0.1823, 0.2447, 0.4123], ["Cl", "8g", 0.1969, 0.7759, 0.8195]]}}, "values": {"formation_energy_eV_per_atom": -1.331, "energy_above_hull_meV_per_atom": 48, "cohesive_energy_eV_per_atom": 2.81, "band_gap_eV": 2.45, "gap_is_direct": true, "least_direct_gap_eV": 2.45, "density_g_per_cm3": 3.81, "volume_Å3_per_atom": 26.83, "magnetic_order": "none", "formation_energy_with_spin_orbit_eV_per_atom": -1.321, "band_gap_with_spin_orbit_eV": 2.44, "least_direct_gap_with_spin_orbit_eV": 2.44, "dimensions_of_bonding": 3, "is_polar": false, "nearest_neighbours_Å": {"Tl–Cl": 2.45, "Li–Cl": 2.76, "K–Cl": 3.0}, "neighbours": {"K": "8 Cl (4 at 3.00 and 4 at 3.25 Å) [KCl₈ triangular dodecahedron]", "Li": "8 Cl (4 at 2.76 and 4 at 3.11 Å) [LiCl₈ triangular dodecahedron]", "Tl1": "4 Cl at 2.45 Å [TlCl₄ tetrahedron]", "Tl2": "4 Cl at 2.48 Å [TlCl₄ tetrahedron, angles 103 to 124°]", "Cl1": "1 Tl at 2.45 Å, 1 K at 3.00 Å and 1 Li at 3.11 Å", "Cl2": "1 Tl at 2.48 Å, 1 Li at 2.76 Å and 1 K at 3.25 Å"}, "lowest_mixture_of_other_formulas": [{"formula": "KTlCl4", "space_group": "I4_1/a", "share_of_atoms": 0.5, "formation_energy_eV_per_atom": -1.424, "structure_is_from": "the Materials Project"}, {"formula": "TlCl3", "space_group": "C2/m", "share_of_atoms": 0.333, "formation_energy_eV_per_atom": -0.939, "structure_is_from": "the Materials Project"}, {"formula": "LiCl", "space_group": "Fm-3m", "share_of_atoms": 0.167, "formation_energy_eV_per_atom": -2.126, "structure_is_from": "the Materials Project"}], "energy_above_that_mixture_meV_per_atom": 48}, "notes_on_the_results": {"notes": ["Through its 8 Cl, Li shares corners with 8 Tl. Through its 4 Cl, each Tl shares corners with 4 Li. That count leaves out K.", "No moments survive from a start with parallel spins.", "The band gap is direct, at Γ."], "on_the_method": {"known_error": "On compounds with a large volume per atom in our tests, it missed measured formation enthalpies by 0.06 eV per atom and volumes by 1.7% on average. Its competing phases and elements may have used any of our builds. Put on one zero, their energies agreed within 0.13 meV per atom in nine of ten, but about one magnetic run in fifty ended in another state."}}, "run_times": {"relaxation_and_ground_state": ["The learned potential PET-MAD, first guess at the structure, which DFT may not use (12 atoms): 17 s on 4 vCPUs (Intel Xeon).", "Our DFT code, r²SCAN+rVV10 single point, 2 runs (12 atoms): 4 s (3×3×3 k-mesh) and 19 s (32 k-points, spin-polarised) on 4 vCPUs.", "Our DFT code, r²SCAN+rVV10 relaxation (12 atoms, 32 k-points, 6 steps): 9 s on 4 vCPUs (AMD EPYC).", "Our DFT code, r²SCAN+rVV10 relaxation (12 atoms, 128 k-points, 2 steps): 13 s on 16 vCPUs (Intel Xeon).", "Our DFT code, r²SCAN+rVV10 single point with band energies (12 atoms, 32 k-points, bands at 49 k-points): 10 s on 16 vCPUs (Intel Xeon).", "Our DFT code, r²SCAN+rVV10 single point with band energies (12 atoms, 32 k-points, bands at 3 k-points): 13 s on 4 vCPUs (Intel Xeon).", "Our DFT code, r²SCAN+rVV10+SOC single point with band energies (12 atoms, 3×3×3 k-mesh, bands at 8 k-points): 15 s on 16 vCPUs (Intel Xeon).", "Together these used 14 vCPU-minutes."]}}